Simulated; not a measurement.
{"formula": "RbLaTeCl2", "space_group": "Cmcm", "property": "refractive index and optical absorption", "method": {"name": "r²SCAN+rVV10 by independent particles, moved to HSE06's gap, without excitons, local fields, phonons or spin–orbit coupling", "program": "dft", "known_error": "In our tests on 54 crystals with direct gaps over 1.2 eV, it missed the refractive index measured below the gap by 3% on average, while Abbe numbers were about a quarter too high, and absorption near the edge was often only half the measured."}, "notes": ["If p, d or f levels of Te form a band edge, spin–orbit coupling mixes them, which can shrink the spread between polarisations. r²SCAN+rVV10 misplaces the f levels of La, so the transitions from or to them are unreliable.", "The onsets share the error of HSE06's gap. In our tests on 150 semiconductors to which it gave 1 to 4 eV, HSE06 missed the measured gap by 0.3 eV on average, and was up to about 1 eV too narrow in ionic ones.", "Coordinates of k are in the reciprocal axes of the conventional cell.", "The remaining notes are on the crystal's structure and ground state.", "The gap in r²SCAN+rVV10 is typically 20 to 30% too narrow, by our tests.", "With spin–orbit coupling a gap in r²SCAN+rVV10 is usually too narrow, so it needn't be nearer the real one than the gap without."], "caution": "Some of these results are doubtful; see the notes after them.", "structure": {"cell": {"a": 4.606, "b": 17.112, "c": 9.164}, "sites": [["Rb", "4c", 0, 0.2763, 0.25], ["La", "4a", 0, 0, 0], ["Te", "4c", 0, 0.5136, 0.25], ["Cl", "8f", 0, 0.1593, 0.5295]], "relaxed_in": "r²SCAN+rVV10", "starting_structure": "a calculated one from the Alexandria database"}, "values": {"refractive_index_at_long_wavelengths": 2.09, "electronic_permittivity": 4.36, "refractive_index_at_589_nm": 2.22, "refractive_index_at_589_nm_by_polarisation": {"along a": 2.36, "along b": 1.95, "along c": 2.34}, "birefringence_at_long_wavelengths": 0.289, "birefringence_at_589_nm": 0.406, "abbe_number": null, "onset_of_direct_absorption_at_1_per_μm_eV": 1.88, "onset_above_band_gap_eV": 0.0, "onset_of_direct_absorption_at_10_per_μm_eV": 3.65, "direct_absorption_at_589_nm_per_μm": 5.6, "efficiency_of_an_ideal_solar_cell_0.5_μm_thick_by_direct_absorption_percent": 25.2}, "ground_state": {"method": "r²SCAN+rVV10", "program": "dft", "energy_above_hull_meV_per_atom": 80, "magnetic_order": "none"}, "notes_on_the_results": {"notes": ["Every transition is moved up by 0.28 eV, which makes the least direct gap 1.88 eV, as in HSE06. That is also its band gap.", "The transition across r²SCAN+rVV10's least direct gap, at the zone-boundary point k = (0, 1, 0), is allowed: its Kane energy 2|p|²/m is 2.57 eV, as a mean over polarisations (4.1 along a, 0.00 along b and 3.6 along c). That is summed over the 2 transitions within about 0.03 eV of the lowest.", "Some polarisation reaches 1 per μm at 1.88 eV, and at 3.86 eV all of them do, a spread of 1.98 eV. By axis, it is first reached at 1.88 eV along a, 3.86 eV along b and 1.88 eV along c.", "Up to 9 eV, the mean ε₂, smoothed by 0.1 eV, has peaks of 1.2 at 2.1 eV, 5.7 at 3.8 eV, 3.9 at 5.0 eV and 5.0 at 6.1 eV.", "Light of 589 nm lies above the direct gap, so the index there is the real part of a complex one, which we haven't tested and which can change fast with the wavelength. The mean index doesn't rise from 656 nm to 486, where it is 2.50 and 2.18, so it has no Abbe number.", "Sunlight (AM1.5G) offers 17.5 mA/cm² above the band gap of 1.88 eV, of which a film 500 nm thick on a mirror, with no reflection at its front, absorbs 17.4. With only the radiative loss of a perfect absorber with that gap, a film's efficiency would be 25.2%.", "Spin–orbit coupling, which is left out, narrows the least direct gap by 0.30 eV, and may move the onsets by as much. The absorption at 589 nm could then be much stronger."]}, "run_times": {"this_property": ["HSE06 single point with band energies (10 atoms, 45 k-points, bands at 5 k-points): 23 s on 16 vCPUs (Intel Xeon).", "r²SCAN+rVV10 single point with independent-particle optics (10 atoms, 48 k-points, 136 bands, k·p interpolation between the k-points): 2.6 min on 4 vCPUs (Intel Xeon).", "r²SCAN+rVV10 single point with independent-particle optics (10 atoms, 48 k-points, 1 k-point for the optics, 45 empty bands): 55 s on 4 vCPUs (Intel Xeon).", "Together these used 20 vCPU-minutes."]}}